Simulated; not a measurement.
{"formula": "Ba3TiAs3", "space_group": "Cmce", "property": "Bader charges", "method": {"name": "r²SCAN+rVV10, with Bader's analysis of the density", "program": "our DFT code", "known_error": "In our tests on over 100 crystals, our DFT code's and VASP's mean charges of an element differed by 0.01 e in the median, and by about 0.3 e at most, in perchlorates, where our DFT code's match a calculation with all the electrons."}, "notes": ["Sites are numbered by element in the order of the structure's list, and are given only where an element's atoms differ by 0.05 e or more.", "A Bader charge is not an oxidation state: in a salt it's usually smaller, and in an alloy it also counts how the atoms share the space.", "Our own script averages the atoms' charges, and gives any maximum of the density on a bond between two like atoms of a non-metal or metalloid to those atoms.", "Electrons between the atoms, as in an electride, count as an atom's unless the density has a maximum there.", "The remaining notes are on the crystal's structure and ground state.", "r²SCAN+rVV10 can give a metal moments that are too large, or that the real one lacks, and can choose the wrong order."], "caution": "The crystal's structure or ground state is in some doubt; see the notes after the results.", "structure": {"cell": {"a": 19.784, "b": 6.961, "c": 13.321}, "sites": [["Ba", "8f", 0, 0.1579, 0.1604], ["Ba", "16g", 0.177, 0.1821, 0.8671], ["Ti", "8d", 0.4171, 0, 0], ["As", "8f", 0, 0.2115, 0.4074], ["As", "16g", 0.1556, 0.1866, 0.6184]], "relaxed_in": "r²SCAN+rVV10", "starting_structure": "a calculated one from the Alexandria database"}, "values": {"mean_charges_e": {"Ba": 1.28, "Ti": 1.34, "As": -1.73}, "charges_of_unlike_sites_e": {"As1": -1.68, "As2": -1.75}, "mean_basin_volumes_Å3": {"Ba": 30.5, "Ti": 12.1, "As": 41.9}}, "ground_state": {"method": "r²SCAN+rVV10", "program": "our DFT code", "energy_above_hull_meV_per_atom": 35, "magnetic_order": "ferromagnetic", "kind_of_order_is_decided_in_this_method": false}, "notes_on_the_results": {"notes": ["The remaining notes are on the crystal's structure and ground state.", "The magnetic order is undecided, since the lowest states are too close to rank with confidence."]}, "run_times": {"this_property": ["Our DFT code, r²SCAN+rVV10 single point with Bader charges (28 atoms, 160 k-points, spin-polarised): 2.0 min on 16 vCPUs (AMD EPYC)."]}}